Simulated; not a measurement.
{"formula": "Ta2NiRuSn2", "space_group": "I-42d", "property": "Seebeck coefficient against doping and temperature", "of": {"carriers": "holes"}, "method": {"name": "Boltzmann equation at a constant relaxation time, on r²SCAN's bands with spin–orbit coupling", "program": "The DFT code and BoltzTraP2 26.3.1", "known_error": "In our tests on 18 doped crystals with gaps under 1 eV in r²SCAN, it missed 76 measured coefficients by 24 μV/K in the median, and nine in ten by under 100."}, "notes": ["BoltzTraP2 interpolated the bands from 97 k-points that symmetry leaves distinct, and misses further points near the edges by about 2 meV.", "In an intermetallic compound of a transition metal, HSE06 can make the gap far too wide.", "Each mass is that of one parabolic band with as many holes and the same conductivity or Seebeck coefficient. Those are of the holes alone, and count the undoped crystal's own among them.", "The values without an axis are for grains of all orientations side by side.", "While one sign of carrier conducts, the coefficient depends on how the relaxation time changes with energy, and not on its length. The second set of values has scattering in proportion to the density of states, which in doped crystals missed measurements by more, nearly always falling short, and sometimes had the wrong sign.", "Doping only moves the Fermi level in the static crystal's bands, which is crude at 10²¹ per cm³. Phonon drag and polarons are left out, and whether the crystal can be so doped or so heated isn't calculated.", "The remaining notes are on the crystal's structure and ground state.", "In an intermetallic compound, boride, carbide or silicide of a transition metal, the gap in r²SCAN can be too wide as well as too narrow."], "caution": "Some of these results are doubtful; see the notes after them.", "values": {"net_doping_per_cm3": [1e+18, 1e+19, 1e+20, 1e+21], "seebeck_coefficient_microvolt_per_K": {"300 K": [426, 235, 89, 84], "600 K": [157, 350, 202, 137], "900 K": [-69, 79, 290, 179]}, "seebeck_coefficient_with_scattering_by_density_of_states_microvolt_per_K": {"300 K": [363, 176, 37, -57], "600 K": [258, 263, 94, -31], "900 K": [16, 109, 154, 12]}, "seebeck_coefficient_by_axis_microvolt_per_K": {"a": {"300 K": [426, 235, 89, 92], "600 K": [113, 351, 209, 147], "900 K": [-98, 51, 298, 190]}, "c": {"300 K": [426, 235, 88, 62], "600 K": [278, 347, 188, 108], "900 K": [37, 166, 269, 148]}}, "conductivity_over_relaxation_time_1e18_per_ohm_m_s": {"300 K": [0.043, 0.42, 3.5, 18], "600 K": [0.08, 0.32, 2.7, 16], "900 K": [0.56, 0.57, 1.9, 14]}, "conductivity_over_relaxation_time_by_axis_1e18_per_ohm_m_s": {"a": {"300 K": [0.044, 0.43, 3.5, 20], "600 K": [0.088, 0.33, 2.8, 18], "900 K": [0.66, 0.65, 2.1, 15]}, "c": {"300 K": [0.041, 0.4, 3.3, 15], "600 K": [0.064, 0.3, 2.5, 13], "900 K": [0.37, 0.41, 1.6, 10]}}, "undoped_seebeck_coefficient_microvolt_per_K": {"300 K": 24, "600 K": -39, "900 K": -85}, "undoped_seebeck_coefficient_with_scattering_by_density_of_states_microvolt_per_K": {"300 K": 389, "600 K": 147, "900 K": 3}, "undoped_seebeck_coefficient_by_axis_microvolt_per_K": {"a": {"300 K": -65, "600 K": -90, "900 K": -114}, "c": {"300 K": 295, "600 K": 123, "900 K": 21}}, "undoped_conductivity_over_relaxation_time_1e18_per_ohm_m_s": {"300 K": 0.00046, "600 K": 0.074, "900 K": 0.57}, "undoped_conductivity_over_relaxation_time_by_axis_1e18_per_ohm_m_s": {"a": {"300 K": 0.00051, "600 K": 0.085, "900 K": 0.67}, "c": {"300 K": 0.00034, "600 K": 0.053, "900 K": 0.37}}, "undoped_carriers_of_each_sign_per_cm3": {"300 K": 5700000000000000.0, "600 K": 1.1e+18, "900 K": 1.1e+19}, "fermi_level_below_the_valence_band_top_eV": {"300 K": [-0.06, 0.0, 0.11, 0.28], "600 K": [-0.17, -0.07, 0.06, 0.24], "900 K": [-0.2, -0.17, -0.02, 0.19]}, "conductivity_mass_in_electron_masses": {"300 K": [0.66, 0.68, 0.81, 1.5], "600 K": [0.89, 0.9, 1.0, 1.7], "900 K": [1.4, 1.4, 1.5, 2.1]}, "seebeck_mass_in_electron_masses": {"300 K": [0.59, 0.6, 0.68, 2.9], "600 K": [0.84, 0.86, 1.1, 2.7], "900 K": [1.5, 1.5, 1.7, 2.7]}, "highest_power_factor_over_relaxation_time_1e10_W_per_m_K2_s": {"300 K": 13, "600 K": 30, "900 K": 44}, "doping_at_that_power_factor_per_cm3": {"300 K": 1e+21, "600 K": 1e+21, "900 K": 1e+21}, "seebeck_coefficient_at_that_power_factor_microvolt_per_K": {"300 K": 84, "600 K": 137, "900 K": 179}, "with_a_coefficient_of_at_least_100_microvolt_per_K": {"highest_power_factor_over_relaxation_time_1e10_W_per_m_K2_s": {"300 K": 2.9}, "doping_at_that_power_factor_per_cm3": {"300 K": 4e+19}, "seebeck_coefficient_at_that_power_factor_microvolt_per_K": {"300 K": 130}}, "gap_of_these_bands_eV": 0.42}, "structure": {"cell": {"a": 6.077, "c": 12.111}, "sites": [["Ta", "8d", 0.2524, 0.25, 0.125], ["Ni", "4a", 0, 0, 0], ["Ru", "4b", 0, 0, 0.5], ["Sn", "8d", 0.7621, 0.25, 0.125]], "relaxed_in": "r²SCAN", "starting_structure": "a calculated one from the Open Quantum Materials Database"}, "ground_state": {"method": "r²SCAN", "program": "dft", "energy_above_hull_meV_per_atom": 0, "magnetic_order": "none"}, "notes_on_the_results": {"notes": ["The undoped crystal's own electrons and holes change the coefficient by 10 μV/K or more up to 10¹⁹ per cm³ at 600 K and up to 10²⁰ at 900 K, and the second set's often at heavier doping and lower temperature too. Those values, of which some even have their sign reversed, hang on the gap, and on giving electrons and holes the same relaxation time. HSE06 gives these bands a gap of 0.64 eV.", "The bands have a gap of 0.42 eV, against a gap of 0.43 eV without spin–orbit coupling.", "Within 0.3 eV of their top, the valence bands have maxima at Γ (one valley), at a point near k = (0.47, 0.4, 0.57) (2 valleys, in one spin–orbit branch, 0.26 eV lower) and at a point near k = (0.43, 0.42, 0.65) (2 valleys, in one spin–orbit branch, 0.27 eV lower). Here k is in the reciprocal axes of the conventional cell. Valleys with a barrier of under 15 meV between them count as one. Where the coupling parts the spins, a valley that is named for a point may lie beside it.", "The undoped values hang on the gap, and the coefficient above all on the assumption that electrons and holes have the same relaxation time. At 600 and 900 K the two sets disagree even in its sign, so the bands alone don't settle it. At 300 K they hold only for a perfect crystal, since a real one's defects can outnumber so few carriers.", "The highest power factor is sought among the dopings of 10¹⁷ to 10²¹ per cm³ that give the coefficient the carriers' own sign, and leave the Fermi level within 0.5 eV of the gap. At 300, 600 and 900 K it is still rising at one of those limits. At 300 K its coefficient is under 100 μV/K in size, so the carriers' own conduction of heat would leave a poor thermoelectric."]}, "run_times": {"this_property": ["r²SCAN+SOC single point with band energies, 3 runs (12 atoms, 75 k-points): from 15 s (bands at 27 k-points) to 37 s (bands at 31 k-points) on 16 vCPUs, summing to 88 s.", "BoltzTraP2, band interpolation and Boltzmann transport (12 atoms, 28 bands, 97 irreducible k-points): 7 s on 4 vCPUs (AMD EPYC).", "BoltzTraP2, band interpolation and search for valleys (12 atoms, 28 bands, 97 irreducible k-points): 3 s on 4 vCPUs (AMD EPYC).", "Together these used 24 vCPU-minutes."]}}